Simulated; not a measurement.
{"formula": "GdBiO3", "space_group": "R-3", "property": "magnetocrystalline anisotropy and orbital moments", "method": {"name": "r²SCAN with spin–orbit coupling, in the projected form, by second variation, and then self-consistently", "program": "dft", "known_error": "On insulators of Gd and Eu in our tests, the results that passed our checks missed the measured anisotropy by up to 0.4 meV for each such atom. r²SCAN has no unique form for spins that can tilt. On 60 random magnets with small cells, in the DFT code but with older PAW data and coarser k-meshes, the spin–orbit part in its multicollinear form, which we trust less, differed from the projected form's by a median of 21%, and had the other sign for 6."}, "notes": ["A half-filled f shell has next to no orbital moment, so its own anisotropy is small. In our tests on gadolinium and on compounds of it and of europium, the results that passed our checks missed the measured anisotropy by up to 0.4 meV for each such atom in insulators, in r²SCAN, and by up to 1.8 in metals, in PBEsol.", "The anisotropy is for 0 K, and includes the dipolar energy. We haven't tested the orbital moments against measurements.", "The remaining notes are on the crystal's structure and ground state.", "With spin–orbit coupling a gap in r²SCAN is usually too narrow, so it needn't be nearer the real one than the gap without.", "r²SCAN can choose the wrong magnetic order, or give one to a crystal that really has none."], "caution": "Some of these results are doubtful; see the notes after them.", "structure": {"cell": {"a": 6.103, "c": 14.778}, "sites": [["Gd", "6c", 0, 0, 0.1365], ["Bi", "6c", 0, 0, 0.3562], ["O", "18f", 0.0405, 0.2867, 0.7454]], "relaxed_in": "r²SCAN", "starting_structure": "a calculated one from the Alexandria database"}, "values": {"anisotropy_constant_MJ_per_m3": -0.12, "anisotropy_energy_meV_per_magnetic_atom": -0.062, "easy_plane_at_right_angles_to": "c", "direction_is_clear_of_the_known_error": false, "orbital_moments_μB": {"spins along c": {"Gd": 0.016}, "spins along a": {"Gd": 0.016}}}, "ground_state": {"method": "r²SCAN", "program": "dft", "energy_above_hull_meV_per_atom": 81, "magnetic_order": "antiferromagnetic"}, "notes_on_the_results": {"notes": ["In the calculated order, spins are opposed in all of the Gd–Gd pairs at 3.63 Å and in all at 4.03 Å. The real crystal's pattern can be another.", "Spin–orbit coupling is added to the collinear state by second variation, and then self-consistently. In r²SCAN the spin moments within atomic spheres are Gd ±6.84 μB. Without spin–orbit coupling, and on a rough k-mesh, the gap is about 3.1 eV. With the coupling, the narrowest in the self-consistent runs is 2.92 eV.", "The spins come out lying in the plane at right angles to c. Along c they cost 0.062 meV per magnetic atom more, so K = −0.125 MJ/m³, to within about 0.001 from the k-points and their smearing. K is less than semilocal functionals can miss by for half-filled f shells, so which direction is easier isn't settled.", "In meV per magnetic atom, the energy along a less that along c is made of −0.098 from spin–orbit coupling in second variation, −0.002 from making it self-consistent and +0.038 from the dipolar fields between the atoms (without a sample's shape). Half the change in each element's spin–orbit energy is Gd −0.075, Bi −0.030, O +0.001. That splits what two elements cause together equally between them, and would add up to the first part if second order were exact.", "Orbital moments are means over a site's atoms, projected on orthogonalised (Löwdin) atomic orbitals, in second variation, and positive where parallel to the atom's spin.", "The dipolar part is summed over the spin density of the run without spin–orbit coupling. It leaves out each atom's field on itself, taking an atom to be all the points that lie nearest to it. With touching spheres as the atoms, it would be +0.039 meV per magnetic atom, in place of +0.038.", "In its projected form, r²SCAN sees the spin density only along the direction that is being tested, so a tilt of the spins away from that direction has no exchange field.", "The finest k-mesh has 512 points, with a smearing of 0.05 eV. The directions are compared by their free energies at that smearing. The PAW data and the cutoff, of 594 eV, are the defaults of the DFT code.", "The remaining notes are on the crystal's structure and ground state.", "Without spin–orbit coupling, a wide gap in r²SCAN of an oxide of Bi is typically within about 10% of the measured edge of absorption."]}, "run_times": {"this_property": ["r²SCAN single point (10 atoms, 4×4×4 k-mesh, spin-polarised): 23 s on 8 vCPUs (Intel Xeon).", "NumPy and SciPy, dipolar sum over the spin density: 9 s on 8 vCPUs (Intel Xeon).", "r²SCAN single point with force-theorem magnetic anisotropy, continued from the converged state (10 atoms, 4×4×4 k-mesh, 8×8×8 k-mesh for the non-self-consistent bands, spin-polarised): 3.3 min on 8 vCPUs (Intel Xeon).", "r²SCAN+SOC single point, 2 runs (10 atoms, 8×8×8 k-mesh, non-collinear): 5.9 to 16 min each on 8 vCPUs (Intel Xeon).", "Together these used 3.4 vCPU-hours."]}}